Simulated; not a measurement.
{"material": "perovskite SrHfO₃ with 1 Si for Hf in 8 formula units, stress-free", "wanted": "its permittivity, soft modes and gap, as a capacitor's dielectric", "series": ["perovskite SrMO₃ with 1 Si for M in 8 formula units, stress-free: M changes", "perovskite SrHfO₃ with 1 M for Hf in 8 formula units, stress-free: M changes", "perovskite AHfO₃ with 1 Si for Hf in 8 formula units, stress-free: A changes"], "method": "Plane-wave PAW DFT in VASP 6.6.1 (a patched build, r10), at 0 K and without spin, in a neutral periodic cell, Sr₈Hf₇SiO₂₄. It has a cutoff of 600 eV, mostly the GW potentials, a correction for Pulay stress, and 8 k-points, moved a quarter of a step off Γ. The learned potential PET-MAD searched for distortions from 34 shaken starts, and PBEsol relaxed its lowest minimum. Each functional relaxed the atoms and the lattice itself, and went on downhill wherever a vibration at Γ was unstable, alone or with a strain, whose stiffness was taken from the learned potential. So only distortions with this cell's period were tried. Force constants are by central differences: along all 117 directions in PBEsol, and along the soft and polar ones (18 in r²SCAN+rVV10 and 18 in the LDA) in the others, with PBEsol's between the rest. Optical permittivities and Born charges are by perturbation theory, which VASP doesn't have for meta-GGAs. So each permittivity that is labelled r²SCAN+rVV10 has that functional's structure and forces, but PBEsol's optical part and Born charges on that structure. For fields of 1 MV/cm, the atoms are relaxed at fixed strain under the field's forces on their zero-field Born charges, with the symmetry that the field leaves. Gaps are on a finer mesh through Γ. A hybrid's is for the r²SCAN+rVV10 structure, as PBEsol's gap there plus the hybrid's change from it on a coarse mesh. The dielectric-dependent hybrid is PBE0 with its share of exact exchange set to 1 over PBEsol's mean optical permittivity there.", "definitions": "Permittivities are relative and at fixed strain, for one domain with classical ions at 0 K, and have no part from moving walls, hopping defects or carriers. a, b and c are the conventional axes of the ideal perovskite structure, as this cell deforms them. Where it shears them, values along a, b and c are along the three perpendicular directions that lie nearest to them. A mean is a third of the trace. A numerical range is for every force constant being 0.1 eV/Å² stiffer or softer, and a permittivity is given as over a value where a direction that carries a dipole is too flat to resolve. The permittivity between two fields is the change in electric displacement over the change in field, each applied to the relaxed cell. An axis's soft mode is the lowest transverse vibration that gives at least a tenth of the ions' permittivity along it, or else the one that gives most. Where several give about a tenth, a slight change in the forces can change which that is. A negative frequency is an imaginary one. A polar distortion is one that allows a polarisation which the ions on their ideal sites wouldn't, and may be only a dopant's off-centring. Shifts are from the nearest ideal sites, less the anions' mean shift. Their polarisation has no part from the electrons, and includes that of the atoms that move around a dopant or vacancy, which isn't ferroelectricity. Space groups hold within 0.012 Å, and coordinations are Hoppe's effective ones. A cell's framework is the bonds of the cations on Hf's sites, up to 1.3 times each one's mean length. The cell counts as its phase while it keeps most of the ideal framework's bonds, gains few others, and keeps roughly its shape, so it may be tilted, distorted, or rebuilt around a dopant.", "known_errors": ["Against measurements, where the first method is judged by marks that were set beforehand. In these checks alone, a cell with any polar distortion counts as having a 1/ε of 0, since none of the measured crystals is ferroelectric.", "1/ε of zirconates, hafnates, scandates and like perovskites at room temperature, in r²SCAN+rVV10, PBEsol and the LDA: 22 values are off by a mean 10%, 13% and 11%, or with signs −2.5%, −8% and −2.3% (mark 20%). That passes.", "1/ε between undoped oxides or their axes, in r²SCAN+rVV10, PBEsol and the LDA: 20 changes are off by 23%, 24% and 26% of their mean size (mark 50%); the sign is right in 20, 20 and 20 of 20 (mark 80%). That passes. Scored again afterwards, with each polar cell's own permittivity: 20 changes are off by 24%, 26% and 26% of their mean size; the sign is right in 20, 19 and 20 of 20.", "1/ε with doping or alloying, in rutile, perovskites and MgO, where Al in rutile has only a sign, in r²SCAN+rVV10, PBEsol and the LDA: 7 changes are off by 132%, 122% and 136% of their mean size (mark 50%); the sign is right in 8, 5 and 7 of 10 (mark 80%). That misses. Scored again afterwards, with each polar cell's own permittivity: 7 changes are off by 62%, 72% and 63% of their mean size; the sign is right in 8, 6 and 7 of 10.", "The permittivity in a field has no check against measurements for such oxides.", "Undoped oxides' soft modes at room temperature, in r²SCAN+rVV10, PBEsol and the LDA: 11 values are off by a mean 17%, 27% and 15%, or with signs −14%, −27% and −9% (mark 15%). That misses.", "Undoped oxides' lattice constants at room temperature, in r²SCAN+rVV10, PBEsol and the LDA: 12 values are off by a mean 0.2%, 0.3% and 1.2%, or with signs −0.2%, −0.3% and −1.2% (mark 0.5%). That passes.", "Undoped oxides' optical permittivity, which for the first method is PBEsol's on its structure, in r²SCAN+rVV10, PBEsol and the LDA: 7 values are off by a mean 15%, 16% and 15%, or with signs 15%, 16% and 15% (mark 10%). That misses.", "Undoped oxides' gaps, mostly optical ones, in HSE06, the dielectric-dependent hybrid, r²SCAN+rVV10, PBEsol and the LDA: 18 values are off by a mean 8%, 6%, 29%, 42% and 40%, or with signs −2.6%, 3.0%, −29%, −42% and −40% (mark 10%); 11 changes are off by 38%, 20%, 38%, 48% and 43% of their mean size (mark 50%); the sign is right in 10, 11, 10, 9 and 10 of 11 (mark 80%). That passes.", "A ferroelectric cell's permittivity is that of one frozen domain. So a dopant or strain that makes it more polar can lower it here, and yet raise it at room temperature, by bringing the Curie point nearer. No such permittivity has a check against measurements.", "A finer k-mesh moved a soft mode's force constant by up to 0.1 eV/Å² in rutile, anatase and SrTiO₃, which is about 3% of a permittivity of 100, and 30% of one of 1,000. Equivalent axes can differ by as much. Four cases were repeated whole on finer meshes, which moved their gaps by under 1%.", "In the first 63 repeats in Quantum ESPRESSO, with other potentials, PBEsol's 1/ε differed by a median 3%. Soft crystals differed more: KTaO₃'s permittivity was about 330 here and 2,500 there, and BaO's 109 and 75.", "A doped cell is one arrangement, and not an average over them. So the arrangement, and the cell's shape, can decide the sign of a change, and of a trend with the share.", "The learned potential slightly favours polar forms. Of the first 135 cells that were searched again from another seed, two ended lower, by 1 and 4 meV per formula unit. "], "static_permittivity_along_a_b_c": {"r²SCAN+rVV10": [34.3, 34.3, 34.3], "PBEsol": [38.9, 38.9, 38.9], "LDA": [36.3, 36.3, 36.3]}, "mean_static_permittivity": {"r²SCAN+rVV10": 34.3, "PBEsol": 38.9, "LDA": 36.3}, "principal_static_permittivities": {"r²SCAN+rVV10": [29.1, 29.1, 44.8], "PBEsol": [31.1, 31.1, 54.6], "LDA": [28.5, 28.5, 51.8]}, "optical_permittivity_along_a_b_c": {"PBEsol on the r²SCAN+rVV10 structure": [4.42, 4.42, 4.42], "PBEsol": [4.42, 4.42, 4.42], "LDA": [4.44, 4.44, 4.44]}, "along c (the most polarisable axis in PBEsol)": {"static_permittivity's_numerical_range": {"r²SCAN+rVV10": [33.2, 35.7], "PBEsol": [37.2, 41.1], "LDA": [34.5, 38.4]}, "permittivity_between_fields_of_±1_MV_per_cm": {"r²SCAN+rVV10": 34.2, "PBEsol": 38.7, "LDA": 35.9}, "polarisation_gained_in_each_field_uC_per_cm2": {"r²SCAN+rVV10": [2.94, 2.94], "PBEsol": [3.34, 3.34], "LDA": [3.09, 3.09]}, "energy_stored_in_each_field_J_per_cm3": {"r²SCAN+rVV10": [1.46, 1.46], "PBEsol": [1.66, 1.66], "LDA": [1.54, 1.54]}}, "soft_mode_along_a_b_c_per_cm": {"r²SCAN+rVV10": [79, 79, 79], "PBEsol": [71, 71, 71], "LDA": [73, 73, 73]}, "its_share_of_the_ions'_permittivity": {"r²SCAN+rVV10": [0.12, 0.12, 0.12], "PBEsol": [0.17, 0.17, 0.17], "LDA": [0.14, 0.14, 0.14]}, "the_cell's_lowest_and_highest_optical_vibration_per_cm": {"PBEsol": [56, 843]}, "gap_eV": {"r²SCAN+rVV10": 4.58, "PBEsol": 4.01, "LDA": 4.01, "HSE06": 5.66, "dielectric-dependent hybrid": 6.2}, "dielectric-dependent_hybrid's_share_of_exact_exchange": 0.226, "space_group": {"r²SCAN+rVV10": "R-3", "PBEsol": "R-3", "LDA": "R-3"}, "a_b_c_A": {"r²SCAN+rVV10": [4.025, 4.025, 4.025], "PBEsol": [4.022, 4.022, 4.022], "LDA": [3.988, 3.988, 3.988]}, "angles_deg": {"r²SCAN+rVV10": [90.1, 89.9, 89.9], "PBEsol": [90.1, 89.9, 89.9], "LDA": [90.1, 89.9, 89.9]}, "volume_per_formula_unit_A3": {"r²SCAN+rVV10": 65.22, "PBEsol": 65.08, "LDA": 63.42}, "mean_polar_shift_of_Hf_along_a_b_c_A": {"r²SCAN+rVV10": [0.0, 0.0, 0.0], "PBEsol": [0.0, 0.0, 0.0], "LDA": [0.0, 0.0, 0.0]}, "mean_angle_at_the_anions_that_join_octahedra_deg": {"r²SCAN+rVV10": 161.7, "PBEsol": 160.9, "LDA": 160.2}, "what_explains_them_in_r²SCAN+rVV10": {"by_element": {"Sr": {"mean_bond_A": 2.704, "shortest_bond_A": 2.488, "coordination": 9.0, "largest_shift_A": 0.14, "mean_PBEsol_born_charge_along_a_b_c_e": [2.54, 2.54, 2.54]}, "Hf": {"mean_bond_A": 2.067, "shortest_bond_A": 2.036, "coordination": 5.9, "largest_shift_A": 0.0, "mean_PBEsol_born_charge_along_a_b_c_e": [5.66, 5.66, 5.66]}, "Si": {"mean_bond_A": 1.867, "shortest_bond_A": 1.867, "coordination": 6.0, "largest_shift_A": 0.0, "mean_PBEsol_born_charge_along_a_b_c_e": [4.65, 4.65, 4.65]}, "O": {"largest_shift_A": 0.5, "mean_PBEsol_born_charge_along_a_b_c_e": [-2.69, -2.69, -2.69]}}, "framework's_bonds": {"ideal": 48, "lost": 0, "new": 0}, "valence_edge": {"over_the_mean_potential_at_the_oxygen_cores_eV": 121.83, "elements'_shares": {"O": 0.97}}, "conduction_edge": {"over_the_mean_potential_at_the_oxygen_cores_eV": 126.41, "elements'_shares": {"Hf": 0.79, "Sr": 0.14, "O": 0.07}}}, "changes": {"from": "perovskite SrHfO₃, stress-free", "1000 over the mean static permittivity": {"r²SCAN+rVV10": -7.3, "PBEsol": -7.6, "LDA": -8.4, "methods_agree_on_the_sign": "yes"}, "the permittivity between fields of ±1 MV/cm along the most polarisable axis": {"r²SCAN+rVV10": 6.1, "PBEsol": 7.3, "LDA": 6.7, "methods_agree_on_the_sign": "yes"}, "the gap, in eV": {"r²SCAN+rVV10": -0.2, "PBEsol": -0.17, "LDA": -0.13, "HSE06": -0.2, "dielectric-dependent hybrid": -0.19, "methods_agree_on_the_sign": "yes"}}, "r²SCAN+rVV10_structure": {"cell_A": [[8.05, 0.007, 0.007], [0.007, 8.05, -0.007], [0.007, -0.007, 8.05]], "fractional_positions": {"Sr": "0.0102 0.0131 0.9938; 0.0131 0.0062 0.5102; 0.9984 0.5016 0.0016; 0.0062 0.4898 0.5131; 0.4938 0.0102 0.9869; 0.5016 0.9984 0.4984; 0.4869 0.4938 0.9898; 0.4898 0.4869 0.5062", "Hf": "0.2500 0.2500 0.2500; 0.2500 0.7500 0.2500; 0.2500 0.7500 0.7500; 0.7500 0.2500 0.2500; 0.7500 0.2500 0.7500; 0.7500 0.7500 0.2500; 0.7500 0.7500 0.7500", "Si": "0.2500 0.2500 0.7500", "O": "0.2549 0.2538 0.9819; 0.0012 0.2952 0.2428; 0.2021 0.0013 0.2473; 0.2451 0.2462 0.5181; 0.0181 0.2451 0.7538; 0.2538 0.0181 0.7549; 0.2048 0.7428 0.9988; 0.0008 0.7026 0.2893; 0.2979 0.4987 0.2527; 0.2952 0.7572 0.5012; 0.0013 0.7527 0.7021; 0.2462 0.4819 0.7451; 0.7473 0.2021 0.9987; 0.4988 0.2048 0.2572; 0.7893 0.0008 0.2974; 0.7527 0.2979 0.5013; 0.4819 0.2549 0.7462; 0.7428 0.0012 0.7048; 0.7974 0.7893 0.9992; 0.4992 0.7974 0.2107; 0.7107 0.4992 0.2026; 0.7026 0.7107 0.5008; 0.4987 0.7473 0.7979; 0.7572 0.4988 0.7952"}}, "run_times": ["a search with the learned potential PET-MAD (40 atoms): 185 s on 16 vCPUs (AMD EPYC).", "PBEsol relaxation in VASP, 2 runs (40 atoms): 193 to 277 s each on 32 vCPUs (AMD EPYC, Intel Xeon).", "PBEsol forces on displaced atoms in VASP, 3 runs (40 atoms): 1,034 to 1,857 s each on 32 vCPUs (AMD EPYC).", "r²SCAN+rVV10 relaxation in VASP (40 atoms): 1,457 s on 32 vCPUs (AMD EPYC).", "PBEsol permittivity and Born charges by perturbation theory in VASP, 2 runs (40 atoms): 1,117 to 1,352 s each on 32 vCPUs (AMD EPYC).", "r²SCAN+rVV10 forces on displaced atoms in VASP, 3 runs (40 atoms): 591 to 1,182 s each on 32 vCPUs (AMD EPYC).", "r²SCAN+rVV10 relaxation under constant forces in VASP (40 atoms): 938 s on 32 vCPUs (AMD EPYC).", "r²SCAN+rVV10 levels on a fine mesh in VASP (40 atoms): 758 s on 32 vCPUs (AMD EPYC).", "PBEsol relaxation under constant forces in VASP (40 atoms): 219 s on 32 vCPUs (Intel Xeon).", "PBEsol levels on a fine mesh in VASP, 2 runs (40 atoms): 433 to 818 s each on 32 vCPUs (AMD EPYC, Intel Xeon).", "LDA relaxation in VASP (40 atoms): 832 s on 32 vCPUs (AMD EPYC).", "LDA forces on displaced atoms in VASP (40 atoms): 778 s on 32 vCPUs (AMD EPYC).", "LDA permittivity and Born charges by perturbation theory in VASP (40 atoms): 1,149 s on 32 vCPUs (Intel Xeon).", "LDA relaxation under constant forces in VASP (40 atoms): 407 s on 32 vCPUs (Intel Xeon).", "LDA levels on a fine mesh in VASP (40 atoms): 525 s on 32 vCPUs (AMD EPYC).", "HSE06 single point in VASP (40 atoms): 1,434 s on 32 vCPUs (AMD EPYC).", "dielectric-dependent hybrid single point in VASP (40 atoms): 956 s on 32 vCPUs (AMD EPYC)."]}